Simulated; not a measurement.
{"material": "CuSn with Pd on 5 of 10 Cu sites", "family": "alloyed compounds of solder joints and wire bonds", "design": {"compound": "CuSn", "pad_additive": "Pd", "pad_percent": 50, "solder_additive": "none", "solder_percent": 40}, "formula": "CuPdSn2", "started_from": "a structure of the plain compound from a list of calculated crystals, which a learned potential may have relaxed", "space_group_of_that_start": "P6_3/mmc", "method": "r²SCAN, at 0 K, with the cell and atoms relaxed and without spin–orbit coupling", "check_against_measurements": {"summary": "For plain compounds the change of volume passed its check against diffraction, where differences between two missed by 1.6 percentage points (root mean square, 106 crystals), or 2.1 for those of Fe and Co (19). So did an additive's effect on it in alloys without Fe or Co, missing by 0.8 in 10 series. The heat was compared with calorimetry on 52 crystals, and on 11 additions, whose effects it missed by 3.7 kJ for each mole of atoms, against a bar of 2.5, and the energy above rivals is unchecked.", "properties": {"change of volume": {"bar": "missed, with an error in an additive's effect of 1.01 percentage points in alloys with Fe or Co, the only ones that missed, against a bar of 1 and 1.7 for predicting no change", "least_change_taken_as_resolved": "2.2 percentage points"}, "heat of reaction": {"bar": "missed, with an error in a change of 11 kJ for each mole of atoms, against a bar of 8 and 27 for predicting no change", "least_change_taken_as_resolved": "11.1 kJ/mol of atoms"}}}, "warnings": "The compound is in the lowest of the ordered structures that were tried, which isn't always the one that is known, and it may form only when hot or under pressure. Most measured compounds of Cu, Ni, Fe and Co give out more heat than is calculated, so a positive heat needn't mean that one doesn't form. The rivals are the elements and a list of binary compounds, calculated in the same way, with no solid solutions or ternary compounds. Phonons aren't tested.", "volume_change_on_forming_from_the_solid_elements_percent": -4.76, "heat_of_formation_kJ_per_mole_of_atoms": -30.3, "energy_above_its_rivals_kJ_per_mole_of_atoms": 0.05, "rivals_lowest_mixture_by_shares_of_the_atoms": {"Cu": 0.25, "PdSn2": 0.75}, "largest_move_of_an_atom_on_relaxing_angstrom": 0.08, "largest_strain_of_the_cells_shape_percent": 4.2, "passes_the_test_of_stability": true, "test_of_stability": "On relaxing, no atom moves by over 0.6 Å and the cell's shape strains by at most 12%. The crystal also lies at most 5 kJ for each mole of atoms above its rivals, or, if the compound without additives already lies above its own rivals, at most 5 kJ more than that.", "volume_cubic_angstrom_per_atom": 19.402, "density_g_per_cm3": 8.716, "structure_before_relaxing": {"cell_angstrom": [[6.6115, 0.0, 0.0], [0.0, 7.2767, 0.0], [-0.0626, -3.6384, 8.1099]], "symbols": ["Cu", "Cu", "Sn", "Sn", "Pd", "Cu", "Sn", "Sn", "Pd", "Pd", "Sn", "Sn", "Cu", "Pd", "Sn", "Sn", "Pd", "Cu", "Sn", "Sn"], "fractional_positions": [[0.2, 0.4, 0.8], [0.5, 0.5, 0.0], [0.55, 0.51667, 0.7], [0.85, 0.28333, 0.9], [0.4, 0.8, 0.6], [0.7, 0.9, 0.8], [0.75, 0.91667, 0.5], [0.05, 0.68333, 0.7], [0.0, 0.0, 0.0], [0.3, 0.1, 0.2], [0.35, 0.11667, 0.9], [0.65, 0.88333, 0.1], [0.6, 0.2, 0.4], [0.9, 0.3, 0.6], [0.95, 0.31667, 0.3], [0.25, 0.08333, 0.5], [0.8, 0.6, 0.2], [0.1, 0.7, 0.4], [0.15, 0.71667, 0.1], [0.45, 0.48333, 0.3]]}, "structure_after_relaxing": {"cell_angstrom": [[6.7061, 0.0029, 0.204], [0.0035, 7.1186, 0.0003], [0.185, -3.5593, 8.1341]], "symbols": ["Cu", "Cu", "Sn", "Sn", "Pd", "Cu", "Sn", "Sn", "Pd", "Pd", "Sn", "Sn", "Cu", "Pd", "Sn", "Sn", "Pd", "Cu", "Sn", "Sn"], "fractional_positions": [[0.20282, 0.40529, 0.80715], [0.49397, 0.49696, -0.00569], [0.5475, 0.51581, 0.69989], [0.84716, 0.28491, 0.89903], [0.40092, 0.79969, 0.59973], [0.6964, 0.89942, 0.8001], [0.75586, 0.91573, 0.50223], [0.0468, 0.681, 0.69466], [-0.00576, -0.00552, -0.0079], [0.30622, 0.10348, 0.20813], [0.35036, 0.11756, 0.90315], [0.64782, 0.87822, 0.09688], [0.60365, 0.19934, 0.39993], [0.90102, 0.29964, 0.59928], [0.94931, 0.31278, 0.29672], [0.25618, 0.08983, 0.50776], [0.79887, 0.60067, 0.20093], [0.10207, 0.7007, 0.39833], [0.15122, 0.71942, 0.10195], [0.44764, 0.48508, 0.29774]]}, "additives_sites": "One ordered arrangement, the lowest that the learned potential PET-MAD found on relaxing candidates. It also gave the starting volume.", "unused_percentage": "Where the design's additive is \"none\", nothing is added, and the percentage beside it has no effect.", "run_times": ["search of arrangements with the learned potential PET-MAD (20 atoms): 62 s on 16 vCPUs (Intel Xeon).", "r²SCAN relaxation of the cell, 2 runs (20 atoms): 1,024 to 1,188 s each on 16 vCPUs (AMD EPYC, Intel Xeon).", "r²SCAN bands in the DFT code (20 atoms): 385 s on 16 vCPUs (Intel Xeon)."]}